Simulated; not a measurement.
{"formula": "BaCa3Te4", "space_group": "P6_3/mmc", "property": "electric field gradients and quadrupole couplings", "method": {"name": "r²SCAN+rVV10", "program": "dft", "known_error": "In our tests on 74 crystals, 83 quadrupole couplings of various elements lay typically 10% from the measured ones, and within 25% four times in five, though small ones can be far off."}, "notes": ["The gradients are for atoms at rest. Vzz is the tensor's principal value of largest size. A coupling is the size of eQVzz/h, for the isotope's tabulated quadrupole moment Q (Stone, IAEA, INDC(NDS)-0833, 2021). A site's number counts its element's sites in the structure's order.", "Spin–orbit coupling is left out, which can move the gradients at and beside Te. In our tests it moved some heavy elements' by next to nothing, and Bi's in Bi₂Se₃ by over half.", "The remaining notes are on the crystal's structure and ground state.", "The gap in r²SCAN+rVV10 is typically 20 to 30% too narrow, by our tests.", "With spin–orbit coupling a gap in r²SCAN+rVV10 is usually too narrow, so it needn't be nearer the real one than the gap without."], "structure": {"cell": {"a": 4.573, "c": 30.438}, "sites": [["Ba", "2c", "1/3", "2/3", 0.25], ["Ca", "2a", 0, 0, 0], ["Ca", "4f", "1/3", "2/3", 0.6185], ["Te", "4e", 0, 0, 0.1772], ["Te", "4f", "1/3", "2/3", 0.0593]], "relaxed_in": "r²SCAN+rVV10", "starting_structure": "a calculated one from the Alexandria database"}, "values": {"sites": {"Ba": {"Vzz_1e21_V_per_m2": -7.88, "asymmetry": 0.0, "Vzz_axis": "along c", "isotope": "137Ba", "quadrupole_coupling_size_MHz": 44.9, "highest_NQR_line_MHz": 22.5}, "Ca1": {"Vzz_1e21_V_per_m2": 0.183, "asymmetry": 0.0, "isotope": "43Ca", "quadrupole_coupling_size_MHz": 0.18, "highest_NQR_line_MHz": 0.039}, "Ca2": {"Vzz_1e21_V_per_m2": 0.138, "asymmetry": 0.0, "isotope": "43Ca", "quadrupole_coupling_size_MHz": 0.137, "highest_NQR_line_MHz": 0.029}, "Te1": {"Vzz_1e21_V_per_m2": 0.59, "asymmetry": 0.0}, "Te2": {"Vzz_1e21_V_per_m2": -2.15, "asymmetry": 0.0}}}, "ground_state": {"method": "r²SCAN+rVV10", "program": "dft", "energy_above_hull_meV_per_atom": 31, "magnetic_order": "none"}, "run_times": {"this_property": ["r²SCAN+rVV10 single point with electric field gradients (16 atoms, 128 k-points): 29 s on 4 vCPUs (AMD EPYC)."]}}